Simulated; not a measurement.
{"formula": "YMg2ZrAu4", "space_group": "P4/mmm", "property": "plasma frequency and Fermi velocity", "method": {"name": "r²SCAN", "program": "The DFT code and BoltzTraP2 26.3.1", "known_error": "In our tests on 28 metals, its plasma frequencies missed the measured ones by 13% in the median and were mostly too high, most of all in the magnets Fe and FeSn, at 1.7 and 2.6 times the measured."}, "notes": ["BoltzTraP2 interpolated the bands from 320 irreducible k-points. The sums over the Fermi surface are at 300 K, without spin–orbit coupling. The plasma frequency is Drude's, unscreened. All electrons are taken to have one mean free path λ, which isn't calculated. Correlations that make electrons heavier are left out."], "values": {"plasma_frequency_eV": 5.43, "rms_fermi_velocity_1e5_m_per_s": 6.51, "resistivity_times_mean_free_path_1e-16_ohm_m2": 11.6, "lowest_plasma_frequency_eV": 5.41, "highest_plasma_frequency_eV": 5.44, "resistivity_times_mean_free_path_along_best_axis_1e-16_ohm_m2": 11.6, "resistivity_times_mean_free_path_along_worst_axis_1e-16_ohm_m2": 11.6}, "structure": {"cell": {"a": 4.814, "c": 6.772}, "sites": [["Y", "1a", 0, 0, 0], ["Mg", "1b", 0, 0, 0.5], ["Mg", "1c", 0.5, 0.5, 0], ["Zr", "1d", 0.5, 0.5, 0.5], ["Au", "4i", 0, 0.5, 0.2679]], "relaxed_in": "r²SCAN", "starting_structure": "a calculated one from the Open Quantum Materials Database"}, "ground_state": {"method": "r²SCAN", "program": "dft", "energy_above_hull_meV_per_atom": 0, "magnetic_order": "none"}, "notes_on_the_results": {"notes": ["The plasma frequency is 5.44 eV in the ab plane and 5.41 along c, with a root mean square of 5.43. On their own k-mesh, these sums have 0.52 states per eV and atom at the Fermi level."]}, "run_times": {"this_property": ["r²SCAN single point with band energies, 2 runs (8 atoms, 256 k-points): 15 s (bands at 135 k-points) and 21 s (bands at 60 k-points) on 4 vCPUs (AMD EPYC).", "r²SCAN single point with band energies, 3 runs (8 atoms, 256 k-points, bands at 320 k-points): 10 to 11 s each on 16 vCPUs (AMD EPYC), summing to 31 s.", "BoltzTraP2, band interpolation and Boltzmann transport, 3 runs (8 atoms, 6 bands): from 8 s (320 irreducible k-points) to 9 s (135 irreducible k-points) on 4 vCPUs (AMD EPYC), summing to 26 s.", "Together these used 12 vCPU-minutes."]}}